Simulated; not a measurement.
{"formula": "Ca2Fe2C3", "space_group": "C2/m", "property": "electric field gradients and quadrupole couplings", "method": {"name": "r²SCAN", "program": "dft", "known_error": "In our tests on 74 crystals, 83 quadrupole couplings of various elements lay typically 10% from the measured ones, and within 25% four times in five, though small ones can be far off."}, "notes": ["The gradients are for atoms at rest. Vzz is the tensor's principal value of largest size. A coupling is the size of eQVzz/h, for the isotope's tabulated quadrupole moment Q (Stone, IAEA, INDC(NDS)-0833, 2021). A site's number counts its element's sites in the structure's order.", "The remaining notes are on the crystal's structure and ground state.", "r²SCAN puts the magnetic metals Cr, Fe and Co too low in energy beside many of their compounds, so one that has been made can seem unstable, most of all where that element is among its competing phases."], "caution": "Some of these results are doubtful; see the notes after them.", "structure": {"cell": {"a": 9.951, "b": 3.367, "c": 6.27, "beta": 123.58}, "sites": [["Ca", "4i", 0.431, 0, 0.6623], ["Fe", "4i", 0.1972, 0, 0.0784], ["C", "2a", 0, 0, 0], ["C", "4i", 0.2032, 0, 0.7745]], "relaxed_in": "r²SCAN", "starting_structure": "a calculated one from the Alexandria database"}, "values": {"sites": {"Ca": {"Vzz_1e21_V_per_m2": 2.36, "asymmetry": 0.58, "Vzz_axis": "along a (towards a neighbouring C)", "isotope": "43Ca", "quadrupole_coupling_size_MHz": 2.33, "highest_NQR_line_MHz": 0.482}, "Fe": {"Vzz_1e21_V_per_m2": -3.36, "asymmetry": 0.55}, "C1": {"Vzz_1e21_V_per_m2": -2.7, "asymmetry": 0.37}, "C2": {"Vzz_1e21_V_per_m2": 1.43, "asymmetry": 0.85}}}, "ground_state": {"method": "r²SCAN", "program": "dft", "energy_above_hull_meV_per_atom": 200, "magnetic_order": "none"}, "notes_on_the_results": {"notes": ["At Fe, C1 and C2, a coarser mesh of k-points may change the gradient by up to a quarter, or by 0.04 × 10²¹ V/m² where it is small.", "Where the asymmetry is near 1, Vzz's sign and axis say little."]}, "run_times": {"this_property": ["r²SCAN single point with electric field gradients, 2 runs (7 atoms): 10 s (2,304 k-points) and 21 s (4,719 k-points) on 16 vCPUs (AMD EPYC)."]}}